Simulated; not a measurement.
{"material": "amorphous SiO₂/largely crystalline HfO₂ with an oxide layer of 50% Dy and 50% Zr, at 10.9×10¹⁴ cations/cm²", "family": "thinner and thicker dipole layers between amorphous silica and largely crystalline hafnia", "design": {"dopant": "Dy", "codopant": "Zr", "share": 50, "cations": 12}, "added_cations_1e14_per_cm2": {"Dy": 5.44, "Zr": 5.44}, "method": "Learned potentials made this structure. NEP89 quenched the two films, and PET-MAD relaxed them, and then, with every mass set to 25 u, melted the middle of the stack at 5000 K, held it at 3200 K for 4.5 ps, cooled it to 1400 K in 9 ps and then to 100 K, and relaxed it. r²SCAN in our DFT code at 500 eV (PAW, Γ point, dipole correction) then relaxed it for up to 12 steps, towards 0.12 eV/Å. Atoms tagged 0 stayed where the potentials put them, and those tagged 2 moved as one body. The undoped stacks' and crystalline oxides' values were calculated beforehand in our DFT code, with the same PAW files. A threshold shift is the vacuum step of a blank, which is the same stack with a layer of HfO₂, less this stack's. The learned potential is poor for open 4f shells, so it melted Y in place of Dy, and only the DFT relaxation tells the two apart. There Dy is trivalent, with its 4f electrons held in the core, so their levels are left out of the gap. The blank's layer has as many cations as this one. What HSE06 adds to the blank is taken from a blank with eight. No cell was tested for whether bonds still join the silica to the hafnia.", "check_against_measurements": "At this dose the method failed its check. With La, Al and Y, mean shifts from the blank were 0.37 V off, where predicting no shift gives 0.29, though the three came out in the measured order. From the stack with no layer, which wasn't the check's zero, they were 0.20 V off. The measured values were interpolated or scaled from other doses, and the other elements and quantities are unchecked at this one. Measured with Dy alone, in other stacks: about −0.25 V from a 1 nm cap, of which an unknown share reached the interface (Van Elshocht et al., Journal of Vacuum Science and Technology B 27, 209, 2009). No measured shift was compared for Zr.", "limits": "There is no silicon channel, gate metal or fixed charge, and the layer was put at the interface by hand. The potentials have no explicit long-range electrostatics. PET-MAD's energies favour large dipoles more than r²SCAN's do, so it probably exaggerates differences between layers. The slab's free faces can set its gap. The melt's height is fixed by an assumed volume for each oxide, which the added thickness mostly repeats.", "note": "This is one small glass. Its step scatters from glass to glass by 0.6 to 1.2 V, depending on the layer, so only the mean of many is a prediction. A state's shares are as our DFT code divides it among the atoms, and another division would give other shares.", "caution": "Some of these results are doubtful; see the notes after them.", "zero_of_the_shifts": "The blank only adds HfO₂ to HfO₂, which should shift nothing, yet its vacuum step lies 0.41 ± 0.05 V from that of the stack with no layer, for an unknown cause. So the zero of these shifts is unsure by about that much, and those from the blank were mostly more negative than the measured ones. This layer's mean shift is negative from the blank and positive from the stack with no layer, so the calculation doesn't show which way it moves a threshold.", "threshold_shift_of_all_cells_V": {"mean": -0.297, "standard_error": 0.068, "cells": 128, "mean_from_the_stack_with_no_layer": 0.113}, "r2SCAN": {"vacuum_step_hafnia_less_silica_eV": -2.057, "slab_gap_eV": 3.822, "highest_filled_state_shares": {"Si": 0.03, "O": 0.95, "Hf": 0.0, "Dy": 0.01, "Zr": 0.0}, "lowest_empty_state_shares": {"Si": 0.0, "O": 0.41, "Hf": 0.57, "Dy": 0.0, "Zr": 0.01}, "threshold_shift_V": 0.235, "largest_force_left_eV_per_angstrom": 0.722, "dopants": {"Dy": {"effective_coordination_number": 5.44, "oxygen_bond_angstrom": 2.267, "share_of_its_oxygens_on_Si": 0.48, "share_of_its_oxygens_on_Hf": 0.45}, "Zr": {"effective_coordination_number": 5.16, "oxygen_bond_angstrom": 2.084, "share_of_its_oxygens_on_Si": 0.48, "share_of_its_oxygens_on_Hf": 0.45}}, "Si_O_Si_bridges": 37, "oxygens_on_one_Si": 22, "O_O_bonds": 0}, "structure_from_the_learned_potentials": {"cell_angstrom": [10.5, 10.5, 30.0], "elements": "Si Si Si O O O O O Si O O O O O O O O O Si O Si O O O Si O O O O O Si O Si O O Si Si O Si Si Si O O O Si O O O Si O O Si O Si Si O O O O O O O O Si O O O Si Si O Si Si Hf O O Hf Hf O Hf O O O O O O Hf O Hf O Hf Hf O O Hf Hf O O O O Hf O O Hf O O O O Hf Hf Hf O Hf O O O O O Hf O O O O O Hf O Hf Hf O Hf O O O Hf O Hf O O O O O Hf O O O Dy O Dy Zr Zr O O O Zr Zr O O O O O O O Dy O O O Dy O Dy O O Zr Dy O O O O Zr", "tags": "101000110010010110110100101010110101100011110110011011010001100101011000122122212221121222221212122211121121112211112121112121221111222221211121111111111111111111111111111111111", "positions_angstrom": [[5.184, 6.773, 10.779], [5.356, 6.507, 5.664], [5.403, 1.916, 9.055], [4.18, 5.397, 5.503], [1.628, 4.806, 5.432], [1.114, 8.47, 7.598], [4.229, 5.54, 10.171], [7.938, 3.003, 10.839], [8.049, 5.33, 5.876], [6.78, 2.412, 8.329], [8.316, 8.858, 10.999], [6.089, 2.103, 5.812], [2.906, 4.525, 7.728], [2.178, 3.48, 11.768], [0.042, 10.028, 5.8], [10.271, 9.814, 12.355], [0.24, 3.273, 15.918], [6.75, 5.894, 5.071], [2.957, 5.587, 9.024], [6.144, 0.998, 10.255], [1.043, 8.726, 6.006], [6.435, 6.008, 11.424], [2.514, 9.02, 5.447], [9.442, 9.755, 8.132], [0.254, 1.583, 9.434], [4.476, 9.098, 7.35], [4.417, 7.595, 11.936], [7.927, 3.803, 6.384], [3.135, 5.505, 13.168], [8.487, 1.21, 6.581], [9.134, 3.94, 10.336], [1.558, 1.35, 10.405], [0.017, 8.71, 8.756], [9.71, 4.951, 11.458], [3.513, 2.834, 5.79], [1.969, 1.869, 11.924], [9.025, 10.228, 11.381], [0.571, 7.324, 5.346], [4.574, 1.642, 6.164], [4.758, 7.742, 8.184], [7.054, 1.754, 11.379], [9.574, 0.709, 10.164], [4.597, 2.969, 9.926], [2.34, 9.491, 12.306], [0.358, 5.767, 5.785], [10.321, 3.124, 9.624], [0.847, 9.075, 10.095], [5.62, 6.753, 7.247], [9.351, 6.058, 8.31], [1.702, 5.55, 10.017], [8.591, 5.004, 9.254], [4.083, 9.208, 5.77], [5.511, 7.85, 9.596], [0.958, 8.884, 11.73], [9.804, 0.37, 7.004], [9.696, 7.358, 9.175], [4.896, 7.964, 5.045], [0.142, 5.61, 7.406], [4.504, 1.344, 7.768], [7.986, 0.704, 12.183], [0.25, 4.663, 13.727], [0.369, 1.413, 7.708], [4.37, 0.25, 5.346], [9.779, 4.042, 14.821], [9.456, 5.36, 5.049], [0.664, 7.326, 12.115], [3.315, 7.041, 8.351], [8.659, 6.808, 15.244], [6.272, 9.642, 15.242], [8.207, 6.273, 7.196], [3.06, 4.377, 6.104], [7.349, 2.369, 6.793], [6.544, 2.523, 14.598], [9.882, 5.233, 24.899], [6.386, 8.04, 24.954], [7.864, 0.058, 20.643], [1.136, 9.191, 24.523], [9.884, 10.483, 24.9], [8.133, 3.941, 24.528], [6.342, 1.199, 21.388], [1.134, 7.721, 23.133], [1.132, 5.197, 22.941], [2.883, 5.234, 24.894], [8.794, 9.288, 19.093], [6.306, 9.354, 20.326], [2.884, 1.358, 23.424], [4.517, 6.633, 19.148], [8.136, 9.19, 24.527], [6.381, 2.791, 24.955], [6.383, 1.354, 23.43], [1.133, 3.941, 24.522], [8.132, 2.47, 23.141], [7.85, 1.57, 19.308], [2.885, 6.608, 23.424], [8.097, 5.055, 20.844], [4.642, 10.447, 22.942], [5.896, 4.902, 17.483], [2.885, 8.044, 24.95], [4.639, 5.198, 22.943], [4.634, 3.941, 24.525], [6.348, 4.038, 20.109], [9.732, 3.802, 20.848], [1.327, 10.364, 20.842], [8.135, 7.72, 23.138], [9.849, 6.363, 21.312], [8.278, 6.156, 19.209], [8.133, 5.194, 22.944], [2.629, 7.592, 19.536], [9.714, 7.541, 19.523], [2.797, 2.354, 19.32], [4.636, 7.722, 23.136], [9.882, 1.355, 23.427], [0.826, 8.553, 20.259], [9.91, 0.787, 20.998], [1.325, 0.929, 19.137], [9.196, 5.312, 15.757], [8.133, 10.445, 22.945], [6.955, 3.27, 18.29], [6.383, 5.231, 24.902], [2.79, 8.266, 14.594], [1.932, 5.797, 16.38], [3.322, 2.756, 17.412], [1.132, 10.447, 22.94], [1.497, 7.82, 16.125], [9.887, 8.043, 24.95], [4.772, 10.485, 20.797], [4.638, 9.191, 24.525], [1.132, 2.47, 23.133], [1.018, 4.785, 20.824], [6.41, 6.279, 21.374], [1.048, 6.102, 19.331], [10.345, 7.576, 17.649], [6.385, 6.605, 23.428], [4.634, 2.472, 23.135], [9.883, 6.606, 23.426], [6.384, 10.481, 24.903], [2.885, 10.484, 24.893], [2.915, 6.379, 21.286], [2.882, 2.794, 24.948], [5.599, 9.256, 16.703], [4.723, 5.346, 20.766], [2.875, 1.228, 21.276], [9.884, 2.793, 24.952], [3.189, 9.228, 20.552], [8.428, 6.864, 11.746], [7.866, 9.799, 15.424], [0.186, 4.988, 17.487], [1.229, 5.327, 12.048], [3.654, 10.259, 13.576], [2.978, 0.59, 15.241], [3.091, 3.962, 20.498], [5.654, 0.652, 14.812], [9.311, 9.384, 16.85], [5.878, 6.926, 17.377], [4.432, 1.054, 19.106], [8.455, 3.145, 14.496], [0.985, 3.457, 19.031], [0.652, 9.727, 16.12], [4.807, 6.558, 15.788], [6.156, 2.436, 12.565], [5.419, 8.886, 14.051], [4.509, 0.82, 16.898], [1.031, 1.561, 13.193], [6.255, 2.251, 16.72], [9.682, 0.885, 17.304], [0.837, 1.224, 15.283], [8.864, 3.622, 18.128], [4.398, 3.742, 11.889], [7.673, 7.293, 16.506], [9.952, 7.779, 15.254], [9.886, 1.963, 18.973], [3.871, 4.534, 16.202], [2.635, 8.273, 17.695], [5.044, 3.756, 14.556], [7.94, 6.717, 13.841], [3.52, 1.425, 12.382], [4.163, 7.073, 13.833]]}, "structure_after_r2SCAN": {"cell_angstrom": [10.5, 10.5, 30.0], "elements": "Si Si Si O O O O O Si O O O O O O O O O Si O Si O O O Si O O O O O Si O Si O O Si Si O Si Si Si O O O Si O O O Si O O Si O Si Si O O O O O O O O Si O O O Si Si O Si Si Hf O O Hf Hf O Hf O O O O O O Hf O Hf O Hf Hf O O Hf Hf O O O O Hf O O Hf O O O O Hf Hf Hf O Hf O O O O O Hf O O O O O Hf O Hf Hf O Hf O O O Hf O Hf O O O O O Hf O O O Dy O Dy Zr Zr O O O Zr Zr O O O O O O O Dy O O O Dy O Dy O O Zr Dy O O O O Zr", "tags": "101000110010010110110100101010110101100011110110011011010001100101011000122122212221121222221212122211121121112211112121112121221111222221211121111111111111111111111111111111111", "positions_angstrom": [[4.984, 6.712, 10.717], [5.356, 6.507, 5.664], [5.412, 1.909, 9.053], [4.18, 5.397, 5.503], [1.628, 4.806, 5.432], [1.114, 8.47, 7.598], [4.023, 5.501, 10.139], [7.925, 3.037, 10.846], [8.049, 5.33, 5.876], [6.78, 2.412, 8.329], [8.369, 8.948, 10.86], [6.089, 2.103, 5.812], [2.906, 4.525, 7.728], [2.168, 3.753, 11.657], [0.042, 10.028, 5.8], [10.352, 9.848, 12.283], [-0.054, 3.827, 15.988], [6.75, 5.894, 5.071], [2.818, 5.615, 8.97], [6.166, 0.994, 10.248], [1.043, 8.726, 6.006], [6.139, 5.848, 11.41], [2.514, 9.02, 5.447], [9.442, 9.755, 8.132], [0.248, 1.689, 9.374], [4.476, 9.098, 7.35], [4.159, 7.664, 11.689], [7.927, 3.803, 6.384], [2.848, 5.734, 13.301], [8.487, 1.21, 6.581], [9.07, 4.004, 10.328], [1.612, 1.569, 10.257], [0.017, 8.71, 8.756], [9.6, 5.111, 11.405], [3.513, 2.834, 5.79], [1.969, 2.14, 11.748], [9.089, 10.278, 11.335], [0.571, 7.324, 5.346], [4.574, 1.642, 6.164], [4.758, 7.742, 8.184], [7.061, 1.756, 11.377], [9.643, 0.781, 10.143], [4.646, 3.002, 9.896], [2.506, 9.712, 12.115], [0.358, 5.767, 5.785], [10.252, 3.223, 9.571], [0.888, 9.079, 10.057], [5.62, 6.753, 7.247], [9.351, 6.058, 8.31], [1.502, 5.686, 9.882], [8.486, 5.083, 9.27], [4.083, 9.208, 5.77], [5.573, 7.732, 9.579], [1.124, 9.044, 11.669], [9.804, 0.37, 7.004], [9.677, 7.362, 9.178], [4.896, 7.964, 5.045], [0.142, 5.61, 7.406], [4.504, 1.344, 7.768], [8.05, 0.737, 12.155], [0.157, 4.772, 13.649], [0.369, 1.413, 7.708], [4.37, 0.25, 5.346], [9.546, 4.478, 14.768], [9.456, 5.36, 5.049], [1.196, 7.505, 12.233], [3.315, 7.041, 8.351], [8.292, 7.291, 14.882], [5.819, 10.027, 15.096], [8.207, 6.273, 7.196], [3.06, 4.377, 6.104], [7.349, 2.369, 6.793], [6.35, 2.845, 14.534], [9.632, 6.003, 24.641], [6.136, 8.81, 24.696], [7.594, 0.763, 20.435], [0.886, 9.961, 24.265], [9.634, 11.253, 24.642], [7.883, 4.711, 24.27], [6.1, 1.979, 21.146], [0.884, 8.491, 22.875], [0.882, 5.967, 22.683], [2.633, 6.004, 24.636], [8.454, 9.967, 18.911], [6.0, 10.121, 20.136], [2.634, 2.128, 23.166], [4.221, 7.29, 18.846], [7.886, 9.96, 24.27], [6.131, 3.561, 24.697], [6.133, 2.124, 23.172], [0.883, 4.711, 24.264], [7.882, 3.24, 22.883], [7.604, 2.231, 19.107], [2.635, 7.378, 23.166], [7.873, 5.752, 20.583], [4.392, 11.217, 22.684], [5.665, 5.439, 17.221], [2.635, 8.814, 24.692], [4.389, 5.968, 22.685], [4.384, 4.711, 24.267], [6.094, 4.759, 19.9], [9.507, 4.573, 20.688], [1.084, 11.139, 20.563], [7.885, 8.49, 22.88], [9.564, 7.163, 21.102], [8.314, 6.698, 18.895], [7.883, 5.964, 22.686], [2.384, 8.331, 19.298], [9.474, 8.293, 19.347], [2.499, 3.157, 18.996], [4.386, 8.492, 22.878], [9.632, 2.125, 23.169], [0.593, 9.315, 20.011], [9.675, 1.518, 20.706], [1.09, 1.658, 18.823], [8.922, 5.845, 15.461], [7.883, 11.215, 22.687], [6.586, 3.844, 18.088], [6.133, 6.001, 24.644], [2.329, 9.001, 14.5], [1.342, 6.426, 16.055], [3.006, 3.41, 17.092], [0.882, 11.217, 22.682], [1.041, 8.426, 15.926], [9.637, 8.813, 24.693], [4.507, 11.301, 20.566], [4.388, 9.961, 24.267], [0.882, 3.24, 22.875], [0.809, 5.53, 20.577], [6.187, 7.038, 21.09], [0.783, 6.867, 19.112], [9.956, 8.3, 17.426], [6.135, 7.375, 23.17], [4.384, 3.242, 22.877], [9.633, 7.376, 23.168], [6.134, 11.251, 24.645], [2.635, 11.254, 24.635], [2.681, 7.137, 21.042], [2.632, 3.564, 24.69], [5.143, 9.667, 16.547], [4.502, 6.088, 20.494], [2.599, 2.001, 21.024], [9.634, 3.563, 24.694], [2.956, 10.027, 20.202], [8.085, 6.916, 11.324], [7.39, 10.342, 15.262], [-0.339, 5.74, 17.406], [1.106, 5.47, 11.947], [3.323, 10.788, 13.652], [2.607, 1.265, 15.253], [2.838, 4.73, 20.218], [5.194, 1.046, 14.702], [8.898, 10.004, 16.623], [5.331, 7.359, 16.921], [4.236, 1.948, 18.914], [8.288, 3.497, 14.432], [0.668, 4.207, 18.834], [0.19, 10.34, 15.824], [4.145, 6.97, 15.402], [6.152, 2.467, 12.528], [4.955, 9.252, 13.924], [4.183, 1.416, 16.785], [1.037, 1.711, 12.99], [6.032, 2.64, 16.58], [9.311, 1.481, 17.065], [0.499, 1.806, 15.125], [8.489, 4.238, 17.891], [4.494, 3.878, 11.812], [7.105, 7.685, 15.98], [9.476, 8.373, 15.048], [9.601, 2.629, 18.649], [3.118, 5.016, 15.464], [2.253, 8.89, 17.441], [4.856, 4.019, 14.307], [7.816, 7.055, 13.394], [3.496, 1.751, 12.249], [3.444, 7.636, 13.482]]}, "notes_on_the_results": {"known_limit": "Where our DFT code holds a lanthanide's 4f shell in the core, it uses pslibrary's PAW files with an added f projector. That projector was set by agreement with VASP, so a repeat in VASP isn't wholly independent. "}, "run_times": ["melt and quench of 2 cells with the learned potential PET-MAD, 64 runs (177 atoms): 2,281 to 5,021 s each on 4 vCPUs (AMD EPYC, Intel Xeon).", "r²SCAN relaxation in our DFT code, 128 runs (177 atoms): 111 to 1,542 s each on 16 vCPUs (AMD EPYC, Intel Xeon).", "HSE06 single point in our DFT code, 4 runs (177 atoms): 526 to 774 s each on 16 vCPUs (AMD EPYC)."]}